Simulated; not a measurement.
{"formula": "TlCrSeO6", "space_group": "P312", "property": "magnetocrystalline anisotropy and orbital moments", "method": {"name": "r²SCAN with spin–orbit coupling, by second variation with a local stand-in for r²SCAN's exchange–correlation kernel in the spins' response", "program": "dft", "known_error": "On 20 ferromagnetic metals in our tests, given their measured structures and orders, it had the measured easy direction for 15 and the anisotropy constant within a factor of two for 10, but another order can reverse its sign."}, "notes": ["These values belong to the calculated collinear order, which may well not be the real one, and another order would have others.", "The finest k-mesh has 1,568 points, with 118 empty bands and a smearing of 0.1 eV.", "The remaining notes are on the crystal's structure and ground state.", "Without a U, r²SCAN can turn an insulating oxide or halide with moments into a metal.", "r²SCAN can give a metal moments that are too large, or that the real one lacks, and can choose the wrong order."], "caution": "The crystal's structure or ground state is in some doubt; see the notes after the results.", "values": {"anisotropy_constant_MJ_per_m3": null}, "structure": {"cell": {"a": 4.987, "c": 4.723}, "sites": [["Tl", "1a", 0, 0, 0], ["Cr", "1d", "1/3", "2/3", 0.5], ["Se", "1f", "2/3", "1/3", 0.5], ["O", "6l", 0.3809, 0.019, 0.7163]], "relaxed_in": "r²SCAN", "starting_structure": "a calculated one from the Alexandria database"}, "ground_state": {"method": "r²SCAN", "program": "dft", "energy_above_hull_meV_per_atom": 83, "magnetic_order": "antiferromagnetic"}, "notes_on_the_results": {"notes": ["None of the figures below is given as a value, since it is an oxide or a halide that comes out as a metal, which is often false and then spoils the anisotropy.", "Spin–orbit coupling is added to the collinear state by second variation. In r²SCAN the spin moments within atomic spheres are Cr ±2.24 μB.", "The easiest direction comes out as [0.06 0 1]. Spins along [1 0 −0.07] cost 0.0277 meV per magnetic atom more, and along [120], the hardest, 0.0334. The barrier between the first two is K = 0.044 MJ/m³, to within about 0.003 from the k-points and their smearing. The order has less symmetry than the crystal, and this is for the domain whose spins are reversed by the shortest step along [110] and kept by that along a.", "Orbital moments within atomic spheres, in second variation, with the spins along [0.06 0 1] and then along [1 0 −0.07], and positive where parallel to the atom's spin: Cr −0.026 and −0.025 μB.", "In the calculated order, spins are opposed in all of the Cr–Cr pairs at 4.72 Å and in 2/3 at 4.99 Å. The real crystal's pattern can be another.", "The remaining notes are on the crystal's structure and ground state.", "A non-collinear magnetic order, of which none was calculated, is likely to be lower."]}, "run_times": {"this_property": ["r²SCAN single point with force-theorem magnetic anisotropy, 2 runs (18 atoms, 196 k-points, spin-polarised): 60 s and 4.5 min (1,568-point k-mesh for the non-self-consistent bands) on 16 vCPUs (AMD EPYC).", "pymatgen, Ewald sums of magnetic dipoles: 1 s on 4 vCPUs (AMD EPYC).", "Together these used 88 vCPU-minutes."]}}